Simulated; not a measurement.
{"formula": "Na2LaAcS4", "space_group": "P2/m", "property": "Bader charges", "method": {"name": "r²SCAN+rVV10, with Bader's analysis of the density", "program": "our DFT code", "known_error": "In our tests on over 100 crystals, our DFT code's and VASP's mean charges of an element differed by 0.01 e in the median, and by about 0.3 e at most, in perchlorates, where our DFT code's match a calculation with all the electrons."}, "notes": ["A Bader charge is not an oxidation state: in a salt it's usually smaller, and in an alloy it also counts how the atoms share the space.", "Our own script averages the atoms' charges, and gives any maximum of the density on a bond between two like atoms of a non-metal or metalloid to those atoms.", "The values leave out spin–orbit coupling.", "The remaining notes are on the crystal's structure and ground state.", "The gap in r²SCAN+rVV10 is typically 20 to 30% too narrow, by our tests."], "structure": {"cell": {"a": 7.019, "b": 4.277, "c": 7.413, "beta": 110.63}, "sites": [["Na", "1a", 0, 0, 0], ["Na", "1f", 0, 0.5, 0.5], ["La", "1e", 0.5, 0.5, 0], ["Ac", "1g", 0.5, 0, 0.5], ["S", "2m", 0.2595, 0, 0.7595], ["S", "2n", 0.2558, 0.5, 0.2449]], "relaxed_in": "r²SCAN+rVV10", "starting_structure": "a calculated one from the Alexandria database"}, "values": {"mean_charges_e": {"Na": 0.87, "La": 1.92, "Ac": 2.04, "S": -1.42}, "mean_basin_volumes_Å3": {"Na": 9.8, "La": 21.3, "Ac": 24.4, "S": 35.7}}, "ground_state": {"method": "r²SCAN+rVV10", "program": "our DFT code", "energy_above_hull_meV_per_atom": 7, "magnetic_order": "none"}, "run_times": {"this_property": ["Our DFT code, r²SCAN+rVV10 single point with Bader charges (8 atoms, 200 k-points): 39 s on 4 vCPUs (Intel Xeon)."]}}